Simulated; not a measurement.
{"formula": "IrAl", "space_group": "Pm-3m", "property": "relaxed structure and ground state", "method": {"name": "vdW-DF3-opt2", "program": "VASP 6.6.1", "in_general": "The crystal is relaxed with density functional theory in VASP, a plane-wave PAW code, using vdW-DF3-opt2, a nonlocal van der Waals functional, with spin. DFT starts from a learned potential's guess (PET-MAD or PET-OMat) where that lies near the starting structure, and from the starting structure too where the guess goes far. A few collinear magnetic orders are tried wherever a moment survives, and the relaxation keeps the starting symmetry unless such an order lowers it. All this is at 0 K, for perfectly ordered crystals, without zero-point energy, spin–orbit coupling or a Hubbard U. VASP gives the energies, forces and stresses, and our own optimiser moves the atoms and the cell, with the stress corrected for the finite cutoff."}, "values": {"volume_Å3_per_atom": 13.52, "density_g_per_cm3": 13.46, "formation_energy_eV_per_atom": -0.932, "band_gap_eV": 0.0, "magnetic_order": "none"}, "structure": {"cell": {"a": 3.001}, "sites": [["Ir", "1a", 0, 0, 0], ["Al", "1b", 0.5, 0.5, 0.5]], "relaxed_in": "vdW-DF3-opt2", "starting_structure": "a calculated one from the Open Quantum Materials Database", "before_relaxation": {"space_group": "Pm-3m", "cell": {"a": 2.998}, "sites": [["Ir", "1a", 0, 0, 0], ["Al", "1b", 0.5, 0.5, 0.5]]}}, "notes_on_the_results": {"notes": ["Relaxed IrAl: space group Pm-3m, 2 atoms in the primitive cell, 13.52 Å³ per atom, 13.46 g/cm³", "Neighbours: Ir has 8 Al at 2.60 Å and 6 Ir at 3.00 Å. Al has 8 Ir at 2.60 Å and 6 Al at 3.00 Å.", "Formation energy: −0.932 eV per atom, from fcc Ir (space group Fm-3m) and fcc Al (space group Fm-3m).", "Magnetism: no moments. No lower state came from starting with parallel spins.", "Band gap (vdW-DF3-opt2): none, so it is a metal. Its electrons could fill whole bands, but these overlap the next by at least 1.58 eV. The density of states at the Fermi level, averaged over about 0.1 eV, is 0.21 per eV per atom."]}, "run_times": {"this_calculation": ["The learned potential PET-MAD, first guess at the structure, which DFT may not use (2 atoms): 12 s on 4 vCPUs (AMD EPYC).", "VASP, vdW-DF3-opt2 single point, 3 runs (2 atoms, light settings): from 10 s (1,458 k-points) to 15 s (1,458 k-points, spin-polarised) on 16 vCPUs, summing to 36 s.", "The learned potential PET-OMat, finite-difference Hessian to precondition DFT's relaxation, 2 runs (2 atoms): 9 to 12 s each on 4 vCPUs (AMD EPYC).", "VASP, vdW-DF3-opt2 relaxation, 2 runs (2 atoms, 3 steps): 26 s (13×13×13 k-mesh) and 39 s (4,000 k-points) on 16 vCPUs.", "VASP, vdW-DF3-opt2 single point with band energies (2 atoms, 1,458 k-points, bands at 146 k-points): 24 s on 16 vCPUs (AMD EPYC).", "Together these used 36 vCPU-minutes."]}}